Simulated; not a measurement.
{"formula": "CsNbWO6", "space_group": "Imma", "property": "refractive index and optical absorption", "method": {"name": "r²SCAN by independent particles, moved to HSE06's gap, without excitons, local fields, phonons or spin–orbit coupling", "program": "dft", "known_error": "In our tests on 54 crystals with direct gaps over 1.2 eV, it missed the refractive index measured below the gap by 3% on average, while Abbe numbers were about a quarter too high, and absorption near the edge was often only half the measured."}, "notes": ["If p, d or f levels of W form a band edge, spin–orbit coupling mixes them, which can brighten a weak or forbidden transition, though not one that parity forbids, and can shrink the spread between polarisations.", "The onsets share the error of HSE06's gap. In our tests on 35 oxides of early transition metals to which it gave over 4 eV, HSE06's gap was always wider than the measured one, mostly an edge of absorption, by 1.0 eV on average.", "Coordinates of k are in the reciprocal axes of the conventional cell.", "The remaining notes are on the crystal's structure and ground state.", "In a wide-gap oxide of Ti, V, Nb, Ta, Mo or W, the gap in r²SCAN is typically 0 to 15% below the measured edge of absorption, by our tests.", "With spin–orbit coupling a gap in r²SCAN is usually too narrow, so it needn't be nearer the real one than the gap without."], "caution": "Some of these results are doubtful; see the notes after them.", "structure": {"cell": {"a": 7.312, "b": 7.383, "c": 10.416}, "sites": [["Cs", "4e", 0, 0.25, 0.6274], ["Nb", "4a", 0, 0, 0], ["W", "4c", 0.25, 0.25, 0.25], ["O", "4e", 0, 0.25, 0.3074], ["O", "4e", 0, 0.25, 0.9372], ["O", "16j", 0.1895, 0.0688, 0.1277]], "relaxed_in": "r²SCAN", "starting_structure": "a calculated one from the Materials Project"}, "values": {"refractive_index_at_long_wavelengths": 2.19, "electronic_permittivity": 4.8, "refractive_index_at_589_nm": 2.28, "refractive_index_at_589_nm_by_polarisation": {"along a": 2.26, "along b": 2.31, "along c": 2.29}, "birefringence_at_long_wavelengths": 0.05, "birefringence_at_589_nm": 0.055, "abbe_number": 17, "onset_of_direct_absorption_at_1_per_μm_eV": 4.41, "onset_above_band_gap_eV": 0.34, "onset_of_direct_absorption_at_10_per_μm_eV": 4.63, "direct_absorption_at_589_nm_per_μm": 0, "efficiency_of_an_ideal_solar_cell_0.5_μm_thick_by_direct_absorption_percent": 0.0}, "ground_state": {"method": "r²SCAN", "program": "dft", "energy_above_hull_meV_per_atom": 0, "magnetic_order": "none"}, "notes_on_the_results": {"notes": ["Every transition is moved up by 0.96 eV, which makes the least direct gap 4.34 eV, as in HSE06. The band gap in HSE06 is 4.08 eV, and without phonons nothing is absorbed between the two.", "The transition across r²SCAN's least direct gap, at a point near k = (0, 0.72, 0), is weak: its Kane energy 2|p|²/m is 0.05 eV, as a mean over polarisations (0.00 along a, 0.15 along b and 0.00 along c). The first transition at that point whose mean Kane energy is 1 eV or more lies 0.70 eV higher.", "Some polarisation reaches 1 per μm at 4.36 eV, and at 4.49 eV all of them do, a spread of 0.13 eV. By axis, it is first reached at 4.45 eV along a, 4.36 eV along b and 4.40 eV along c. In between, the strongest absorption falls back to 1.2 per μm, at 4.40 eV.", "Up to 11 eV, the mean ε₂, smoothed by 0.1 eV, has a peak of 14 at 5.1 eV.", "Spin–orbit coupling, which is left out, narrows the least direct gap by 0.09 eV, and may move the onsets by as much."]}, "run_times": {"this_property": ["HSE06 single point with band energies (18 atoms, 3×3×3 k-mesh, bands at 7 k-points): 15 s on 16 vCPUs (Intel Xeon 6975P-C).", "r²SCAN single point with independent-particle optics (18 atoms, 72 k-points, 36-point k-mesh for the optics, 151 bands, k·p interpolation between the k-points): 60 s on 4 vCPUs (AMD EPYC).", "r²SCAN single point with independent-particle optics (18 atoms, 72 k-points, 1 k-point for the optics, 50 empty bands): 14 s on 4 vCPUs (AMD EPYC).", "Together these used 8.9 vCPU-minutes."]}}